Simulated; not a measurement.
{"formula": "PdAu", "space_group": "P4/mmm", "property": "Bader charges", "method": {"name": "r²SCAN, with Bader's analysis of the density", "program": "our DFT code", "known_error": "In our tests on over 100 crystals, our DFT code's and VASP's mean charges of an element differed by 0.01 e in the median, and by about 0.3 e at most, in perchlorates, where our DFT code's match a calculation with all the electrons."}, "notes": ["A Bader charge is not an oxidation state: in a salt it's usually smaller, and in an alloy it also counts how the atoms share the space.", "Our own script averages the atoms' charges, and gives any maximum of the density on a bond between two like atoms of a non-metal or metalloid to those atoms.", "Electrons between the atoms, as in an electride, count as an atom's unless the density has a maximum there.", "The values leave out spin–orbit coupling."], "caution": "The crystal's structure or ground state is in some doubt; see the notes after the results.", "values": {"mean_charges_e": {"Pd": 0.07, "Au": -0.07}, "mean_basin_volumes_Å3": {"Pd": 15.1, "Au": 17.2}}, "structure": {"cell": {"a": 2.842, "c": 4.002}, "sites": [["Pd", "1a", 0, 0, 0], ["Au", "1d", 0.5, 0.5, 0.5]], "relaxed_in": "r²SCAN", "starting_structure": "a calculated one from the Alexandria database"}, "ground_state": {"method": "r²SCAN", "program": "our DFT code", "energy_above_hull_meV_per_atom": 16, "magnetic_order": "none"}, "notes_on_the_results": {"notes": ["The remaining notes are on the crystal's structure and ground state.", "The crystal lies 16 meV per atom above another structure of this formula, one from our own calculations in space group I4_1/amd."]}, "run_times": {"this_property": ["Our DFT code, r²SCAN single point with Bader charges (2 atoms, 6,358 k-points): 17 s on 4 vCPUs (Intel Xeon)."]}}